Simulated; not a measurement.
{"formula": "SrNiRuAs2", "space_group": "I-4m2", "property": "Bader charges", "method": {"name": "r²SCAN, with Bader's analysis of the density", "program": "our DFT code", "known_error": "In our tests on over 100 crystals, our DFT code's and VASP's mean charges of an element differed by 0.01 e in the median, and by about 0.3 e at most, in perchlorates, where our DFT code's match a calculation with all the electrons."}, "notes": ["A Bader charge is not an oxidation state: in a salt it's usually smaller, and in an alloy it also counts how the atoms share the space.", "Our own script averages the atoms' charges, and gives any maximum of the density on a bond between two like atoms of a non-metal or metalloid to those atoms.", "Electrons between the atoms, as in an electride, count as an atom's unless the density has a maximum there."], "caution": "The crystal's structure or ground state is in some doubt; see the notes after the results.", "structure": {"cell": {"a": 3.973, "c": 12.207}, "sites": [["Sr", "2a", 0, 0, 0], ["Ni", "2c", 0, 0.5, 0.25], ["Ru", "2d", 0, 0.5, 0.75], ["As", "4e", 0, 0, 0.3593]], "relaxed_in": "r²SCAN", "starting_structure": "a calculated one from the Open Quantum Materials Database"}, "values": {"mean_charges_e": {"Sr": 1.42, "Ni": 0.06, "Ru": -0.19, "As": -0.65}, "mean_basin_volumes_Å3": {"Sr": 19.0, "Ni": 13.1, "Ru": 18.3, "As": 22.9}}, "ground_state": {"method": "r²SCAN", "program": "our DFT code", "energy_above_hull_meV_per_atom": 47, "magnetic_order": "ferromagnetic", "kind_of_order_is_decided_in_this_method": false}, "notes_on_the_results": {"notes": ["The remaining notes are on the crystal's structure and ground state.", "The magnetic order is undecided, since the lowest states are too close to rank with confidence. DFT often gives a metal weak moments that the real one lacks, so this one's may not be real."]}, "run_times": {"this_property": ["Our DFT code, r²SCAN single point with Bader charges (5 atoms, 972 k-points, spin-polarised): 95 s on 4 vCPUs (AMD EPYC)."]}}